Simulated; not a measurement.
{"formula": "WFe3", "space_group": "Immm", "property": "electric field gradients and quadrupole couplings", "method": {"name": "r²SCAN", "program": "dft", "known_error": "In our tests on 74 crystals, none a known magnet or with a U, 83 quadrupole couplings lay typically 10% from the measured ones, but small ones can be far off, and in four salts with nearly degenerate d orbitals Fe's Mössbauer splittings were mostly 1.6 to 3 times too large."}, "notes": ["The gradients are for atoms at rest. Vzz is the tensor's principal value of largest size. A site's number counts its element's sites in the structure's order.", "Spin–orbit coupling is left out, which can move the gradients at and beside W. In our tests it moved some heavy elements' by next to nothing, and Bi's in Bi₂Se₃ by over half.", "We haven't compared a gradient at W with measurement, so the known error doesn't cover it.", "The gradients are those of the magnetic state, whose order, uneven filling of the orbitals or slight distortion can give a site a gradient or an asymmetry that the structure's symmetry forbids. Where it makes a site's atoms differ, the largest is given.", "The remaining notes are on the crystal's structure and ground state.", "r²SCAN puts the magnetic metals Cr, Fe and Co too low in energy beside many of their compounds, so one that has been made can seem unstable, most of all where that element is among its competing phases.", "r²SCAN can give a metal moments that are too large, or that the real one lacks, and can choose the wrong order."], "caution": "Some of these results are doubtful; see the notes after them.", "structure": {"cell": {"a": 2.972, "b": 4.109, "c": 8.201}, "sites": [["W", "2a", 0, 0, 0], ["Fe", "2c", 0.5, 0.5, 0], ["Fe", "4j", 0.5, 0, 0.2544]], "relaxed_in": "r²SCAN", "starting_structure": "a calculated one from the Alexandria database"}, "values": {"sites": {"W": {"Vzz_1e21_V_per_m2": -6.31, "asymmetry": 0.41}, "Fe1": {"Vzz_1e21_V_per_m2": -0.57, "asymmetry": 0.87, "Vzz_axis": "along b"}, "Fe2": {"Vzz_1e21_V_per_m2": 0.11, "asymmetry": 0.14, "Vzz_axis": "along a"}}}, "ground_state": {"method": "r²SCAN", "program": "dft", "energy_above_hull_meV_per_atom": 126, "magnetic_order": "ferrimagnetic"}, "notes_on_the_results": {"notes": ["By Löwdin's projections, Fe1's d orbitals hold 6.77 electrons, and dxy + dx²−y² − (dxz + dyz)/2 − dz² is +0.03, with z along the axis of Vzz; Fe2's d orbitals hold 6.75 electrons, and dxy + dx²−y² − (dxz + dyz)/2 − dz² is −0.01, with z along the axis of Vzz. These counts move charge from anions to cations, so they compare only between sites with like neighbours, and to about 0.03 electron. A positive imbalance makes Vzz more positive, but uneven p orbitals, which aren't counted, often outweigh it.", "At W, a coarser mesh of k-points may change the gradient by up to a quarter, or by 0.04 × 10²¹ V/m² where it is small.", "Where the asymmetry is near 1, Vzz's sign and axis say little."]}, "run_times": {"this_property": ["r²SCAN single point with electric field gradients, 2 runs (4 atoms, spin-polarised): 79 s (8,192 k-points) and 2.7 min (20,000 k-points) on 16 vCPUs (Intel Xeon).", "r²SCAN single point (4 atoms, 4,096 k-points, spin-polarised): 54 s on 16 vCPUs (Intel Xeon).", "Together these used 79 vCPU-minutes."]}}